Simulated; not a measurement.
{"material": "amorphous SiO₂/largely crystalline HfO₂ with an oxide layer of 50% Rb and 50% Sr, at 10.9×10¹⁴ cations/cm²", "family": "thinner and thicker dipole layers between amorphous silica and largely crystalline hafnia", "design": {"dopant": "Rb", "codopant": "Sr", "share": 50, "cations": 12}, "added_cations_1e14_per_cm2": {"Rb": 5.44, "Sr": 5.44}, "method": "Learned potentials made this structure. NEP89 quenched the two films, and PET-MAD relaxed them, and then, with every mass set to 25 u, melted the middle of the stack at 5000 K, held it at 3200 K for 4.5 ps, cooled it to 1400 K in 9 ps and then to 100 K, and relaxed it. r²SCAN at 500 eV (PAW, Γ point, dipole correction) then relaxed it for up to 12 steps, towards 0.12 eV/Å. Atoms tagged 0 stayed where the potentials put them, and those tagged 2 moved as one body. The undoped stacks' and crystalline oxides' values were calculated beforehand in the DFT code, with the same PAW files. A threshold shift is the vacuum step of a blank, which is the same stack with a layer of HfO₂, less this stack's. The blank's layer has as many cations as this one. What HSE06 adds to the blank is taken from a blank with eight. No cell was tested for whether bonds still join the silica to the hafnia.", "check_against_measurements": "At this dose the method failed its check. With La, Al and Y, mean shifts from the blank were 0.37 V off, where predicting no shift gives 0.29, though the three came out in the measured order. From the stack with no layer, which wasn't the check's zero, they were 0.20 V off. The measured values were interpolated or scaled from other doses, and the other elements and quantities are unchecked at this one. No measured shift was compared for Rb. Measured with Sr alone, in other stacks: the most negative of five caps of unknown dose (Kirsch et al., Applied Physics Letters, 2008), whose shifts were 0.25 to 0.6 V in size (Sivasubramani et al., VLSI Symposium 2007).", "limits": "There is no silicon channel, gate metal or fixed charge, and the layer was put at the interface by hand. The potentials have no explicit long-range electrostatics. PET-MAD's energies favour large dipoles more than r²SCAN's do, so it probably exaggerates differences between layers. The slab's free faces can set its gap. The melt's height is fixed by an assumed volume for each oxide, which the added thickness mostly repeats.", "note": "This is one small glass. Its step scatters from glass to glass by 0.6 to 1.2 V, depending on the layer, so only the mean of many is a prediction. A state's shares are as the DFT code divides it among the atoms, and another division would give other shares.", "zero_of_the_shifts": "The blank only adds HfO₂ to HfO₂, which should shift nothing, yet its vacuum step lies 0.41 ± 0.05 V from that of the stack with no layer, for an unknown cause. So the zero of these shifts is unsure by about that much, and those from the blank were mostly more negative than the measured ones.", "threshold_shift_of_all_cells_V": {"mean": -2.36, "standard_error": 0.113, "cells": 120, "mean_from_the_stack_with_no_layer": -1.944}, "r2SCAN": {"vacuum_step_hafnia_less_silica_eV": -0.828, "slab_gap_eV": 4.07, "highest_filled_state_shares": {"O": 0.95, "Si": 0.01, "Hf": 0.01, "Rb": 0.01, "Sr": 0.02}, "lowest_empty_state_shares": {"O": 0.4, "Si": 0.0, "Hf": 0.6, "Rb": 0.0, "Sr": 0.0}, "threshold_shift_V": -0.409, "largest_force_left_eV_per_angstrom": 0.071, "dopants": {"Rb": {"effective_coordination_number": 4.7, "oxygen_bond_angstrom": 2.913, "share_of_its_oxygens_on_Si": 0.75, "share_of_its_oxygens_on_Hf": 0.33}, "Sr": {"effective_coordination_number": 5.33, "oxygen_bond_angstrom": 2.488, "share_of_its_oxygens_on_Si": 0.44, "share_of_its_oxygens_on_Hf": 0.67}}, "Si_O_Si_bridges": 41, "oxygens_on_one_Si": 14, "O_O_bonds": 0}, "structure_from_the_learned_potentials": {"cell_angstrom": [10.5, 10.5, 31.0], "elements": "O Si O O Si Si O O O O O Si O Si O Si O O Si O O O O Si Si O Si O Si O Si O O O Si Si O O Si O O O Si O Si O Si Si Si O O O Si Si O O O Si O O O O O O O Si O O O O O O O O O Hf Hf O O O O O O O O Hf O O O O O O O Hf O O O O O O Hf Hf O O O O Hf O Hf Hf O O O Hf Hf O O O O Hf O O O Hf O Hf O O O Hf Hf Hf O Hf O Hf O Hf Hf Hf Hf O O Hf Rb O O Sr O O Sr Rb O O Sr Sr Sr Rb Sr O Rb Rb O Rb O", "tags": "100000110010011000101101101111001010101110010001001100001110001000001010212211122222122112221212211112211111122111121221112122222222221111221111111111111111111111111", "positions_angstrom": [[8.234, 9.473, 9.811], [5.124, 1.172, 6.419], [5.323, 3.706, 8.757], [8.865, 1.651, 6.122], [7.66, 2.62, 6.641], [10.136, 1.412, 7.092], [10.351, 1.506, 13.154], [3.75, 0.393, 10.613], [8.237, 4.099, 6.389], [4.528, 6.225, 8.763], [9.483, 8.179, 17.033], [8.641, 9.618, 8.249], [7.549, 8.554, 5.398], [1.641, 3.083, 16.937], [2.938, 3.13, 15.903], [0.167, 6.698, 8.783], [8.772, 8.165, 7.547], [3.753, 8.69, 9.224], [2.874, 9.983, 9.615], [9.89, 0.076, 7.971], [0.342, 4.055, 10.472], [2.254, 3.624, 12.414], [0.75, 8.021, 7.987], [0.564, 8.454, 11.275], [8.335, 7.456, 17.872], [2.434, 0.303, 8.283], [7.13, 8.756, 10.85], [7.735, 7.846, 11.967], [1.982, 3.63, 10.867], [3.195, 4.372, 10.086], [5.025, 7.752, 8.808], [9.002, 6.321, 5.579], [6.036, 9.86, 11.365], [10.246, 2.674, 8.121], [9.573, 0.722, 11.88], [6.013, 2.256, 8.954], [10.065, 9.707, 11.734], [3.163, 4.462, 7.36], [0.138, 2.584, 9.724], [8.14, 0.844, 12.669], [4.707, 1.201, 12.866], [3.552, 1.296, 6.039], [1.809, 5.321, 7.058], [8.475, 7.274, 19.56], [9.44, 5.14, 6.607], [1.423, 5.681, 8.611], [2.34, 0.419, 6.673], [8.831, 1.616, 14.012], [8.935, 7.883, 5.938], [7.305, 10.165, 7.525], [1.636, 9.34, 10.416], [8.317, 3.102, 14.252], [4.047, 4.688, 8.752], [1.264, 8.144, 6.438], [5.156, 1.198, 8.057], [0.493, 4.634, 6.337], [6.239, 7.77, 9.849], [5.146, 0.718, 11.418], [9.607, 1.612, 10.515], [9.471, 5.82, 8.085], [0.996, 1.225, 6.267], [10.416, 8.448, 5.534], [8.779, 0.655, 15.298], [2.024, 6.709, 6.191], [6.22, 2.295, 5.929], [6.49, 9.203, 6.476], [7.465, 2.416, 8.245], [5.609, 8.139, 7.332], [10.338, 7.305, 10.242], [2.268, 9.375, 6.151], [1.682, 2.167, 10.093], [5.518, 10.246, 5.742], [4.492, 5.056, 25.553], [1.925, 10.342, 15.363], [6.976, 10.305, 23.785], [8.451, 3.306, 25.172], [9.559, 6.845, 21.39], [5.681, 8.586, 21.965], [0.443, 5.153, 21.902], [1.726, 3.302, 23.786], [4.494, 8.554, 25.549], [6.973, 3.306, 23.789], [9.698, 3.314, 23.585], [4.494, 1.555, 25.55], [3.253, 1.358, 21.349], [5.861, 5.056, 24.079], [4.451, 10.307, 23.592], [4.626, 1.166, 17.136], [5.704, 4.093, 16.779], [1.726, 6.802, 23.788], [2.052, 1.55, 25.6], [9.746, 1.557, 25.538], [5.754, 1.533, 21.932], [0.613, 5.053, 24.071], [4.565, 9.137, 15.961], [7.306, 8.556, 25.6], [2.051, 5.05, 25.601], [10.4, 1.572, 21.857], [3.19, 8.778, 21.255], [2.658, 3.866, 21.007], [3.215, 10.213, 16.793], [0.616, 8.551, 24.069], [4.448, 6.808, 23.594], [5.251, 5.036, 21.814], [8.38, 8.505, 21.72], [0.444, 6.793, 19.808], [6.8, 1.484, 19.694], [10.488, 3.685, 19.757], [6.983, 8.675, 20.174], [0.616, 1.552, 24.068], [7.307, 1.554, 25.599], [5.56, 10.25, 19.818], [0.404, 10.018, 19.835], [9.684, 10.145, 21.449], [4.392, 3.135, 21.472], [2.052, 8.553, 25.6], [2.413, 9.055, 18.238], [6.975, 6.805, 23.79], [1.729, 10.303, 23.783], [1.507, 5.022, 19.952], [0.25, 3.536, 16.351], [5.13, 2.972, 19.526], [9.745, 5.058, 25.545], [9.469, 3.544, 21.474], [9.746, 8.554, 25.54], [8.452, 6.804, 25.173], [4.446, 3.311, 23.594], [9.699, 6.806, 23.584], [7.304, 5.055, 25.603], [3.197, 3.301, 25.178], [8.452, 10.304, 25.17], [5.863, 1.555, 24.078], [9.702, 10.306, 23.584], [3.198, 10.301, 25.176], [0.466, 8.496, 21.912], [4.353, 3.052, 17.537], [2.964, 6.524, 20.072], [4.428, 6.918, 21.398], [3.198, 6.801, 25.178], [5.864, 8.556, 24.078], [4.457, 10.343, 21.509], [7.855, 2.892, 20.558], [8.376, 5.265, 21.512], [1.683, 8.398, 19.97], [4.633, 6.844, 17.379], [7.1, 8.583, 18.044], [1.703, 1.56, 17.576], [6.93, 5.041, 19.593], [1.066, 7.702, 12.557], [7.427, 1.705, 17.906], [10.415, 10.362, 17.026], [9.221, 8.39, 14.131], [5.984, 1.854, 10.51], [2.36, 4.015, 18.194], [2.379, 1.658, 13.79], [1.469, 1.735, 19.946], [8.301, 3.658, 16.639], [0.302, 5.014, 13.74], [6.617, 10.38, 16.461], [8.128, 0.026, 20.229], [7.883, 5.451, 10.551], [5.486, 3.654, 13.824], [5.709, 7.072, 19.934], [3.624, 8.677, 13.352], [7.882, 5.981, 17.404]]}, "structure_after_r2SCAN": {"cell_angstrom": [10.5, 10.5, 31.0], "elements": "O Si O O Si Si O O O O O Si O Si O Si O O Si O O O O Si Si O Si O Si O Si O O O Si Si O O Si O O O Si O Si O Si Si Si O O O Si Si O O O Si O O O O O O O Si O O O O O O O O O Hf Hf O O O O O O O O Hf O O O O O O O Hf O O O O O O Hf Hf O O O O Hf O Hf Hf O O O Hf Hf O O O O Hf O O O Hf O Hf O O O Hf Hf Hf O Hf O Hf O Hf Hf Hf Hf O O Hf Rb O O Sr O O Sr Rb O O Sr Sr Sr Rb Sr O Rb Rb O Rb O", "tags": "100000110010011000101101101111001010101110010001001100001110001000001010212211122222122112221212211112211111122111121221112122222222221111221111111111111111111111111", "positions_angstrom": [[8.242, 9.455, 9.805], [5.124, 1.172, 6.419], [5.323, 3.706, 8.757], [8.865, 1.651, 6.122], [7.66, 2.62, 6.641], [10.136, 1.412, 7.092], [10.57, 1.468, 12.996], [3.801, 0.396, 10.597], [8.237, 4.099, 6.389], [4.528, 6.225, 8.763], [10.094, 8.114, 16.861], [8.641, 9.618, 8.249], [7.549, 8.554, 5.398], [2.119, 3.18, 16.726], [3.408, 3.225, 15.693], [0.167, 6.698, 8.783], [8.772, 8.165, 7.547], [3.753, 8.69, 9.224], [2.898, 9.997, 9.614], [9.89, 0.076, 7.971], [0.326, 4.052, 10.454], [2.254, 3.692, 12.388], [0.75, 8.021, 7.987], [0.607, 8.45, 11.254], [8.876, 7.5, 17.678], [2.434, 0.303, 8.283], [7.148, 8.734, 10.846], [7.745, 7.807, 11.956], [1.971, 3.662, 10.853], [3.19, 4.397, 10.078], [5.025, 7.752, 8.808], [9.002, 6.321, 5.579], [6.093, 9.864, 11.374], [10.246, 2.674, 8.121], [9.665, 0.689, 11.822], [6.013, 2.256, 8.954], [10.054, 9.645, 11.698], [3.163, 4.462, 7.36], [0.159, 2.577, 9.712], [8.29, 0.891, 12.689], [4.79, 1.224, 12.843], [3.552, 1.296, 6.039], [1.809, 5.321, 7.058], [8.978, 7.319, 19.36], [9.44, 5.14, 6.607], [1.423, 5.681, 8.611], [2.34, 0.419, 6.673], [9.14, 1.661, 13.945], [8.935, 7.883, 5.938], [7.305, 10.165, 7.525], [1.647, 9.383, 10.409], [8.671, 3.162, 14.158], [4.047, 4.688, 8.752], [1.264, 8.144, 6.438], [5.156, 1.198, 8.057], [0.493, 4.634, 6.337], [6.234, 7.772, 9.853], [5.199, 0.716, 11.405], [9.645, 1.555, 10.446], [9.471, 5.82, 8.085], [0.996, 1.225, 6.267], [10.416, 8.448, 5.534], [9.185, 0.708, 15.23], [2.024, 6.709, 6.191], [6.22, 2.295, 5.929], [6.49, 9.203, 6.476], [7.465, 2.416, 8.245], [5.609, 8.139, 7.332], [10.362, 7.304, 10.241], [2.268, 9.375, 6.151], [1.712, 2.196, 10.074], [5.518, 10.246, 5.742], [5.06, 5.17, 25.316], [2.29, 10.315, 15.216], [7.544, 10.419, 23.548], [9.019, 3.42, 24.935], [10.098, 6.945, 21.171], [6.25, 8.701, 21.728], [1.003, 5.257, 21.661], [2.295, 3.416, 23.549], [5.062, 8.668, 25.312], [7.542, 3.42, 23.552], [10.267, 3.428, 23.348], [5.063, 1.669, 25.313], [3.796, 1.455, 21.119], [6.43, 5.17, 23.842], [5.02, 10.421, 23.355], [5.044, 1.26, 16.919], [6.161, 4.168, 16.546], [2.295, 6.916, 23.551], [2.62, 1.664, 25.363], [10.314, 1.671, 25.301], [6.301, 1.641, 21.688], [1.181, 5.167, 23.834], [5.001, 9.216, 15.742], [7.874, 8.67, 25.364], [2.619, 5.164, 25.364], [10.963, 1.681, 21.616], [3.745, 8.876, 21.046], [3.187, 3.953, 20.759], [3.658, 10.283, 16.582], [1.184, 8.665, 23.832], [5.016, 6.922, 23.357], [5.8, 5.148, 21.567], [8.937, 8.616, 21.486], [0.965, 6.9, 19.579], [7.314, 1.595, 19.518], [11.007, 3.783, 19.517], [7.535, 8.789, 19.949], [1.185, 1.666, 23.831], [7.875, 1.668, 25.362], [6.096, 10.346, 19.579], [0.932, 10.11, 19.597], [10.232, 10.257, 21.212], [4.911, 3.246, 21.249], [2.62, 8.667, 25.363], [2.958, 9.135, 18.063], [7.544, 6.919, 23.553], [2.297, 10.417, 23.546], [2.024, 5.128, 19.732], [0.732, 3.639, 16.128], [5.652, 3.086, 19.312], [10.313, 5.172, 25.308], [10.017, 3.638, 21.246], [10.315, 8.668, 25.304], [9.02, 6.918, 24.936], [5.015, 3.425, 23.358], [10.267, 6.92, 23.347], [7.873, 5.169, 25.366], [3.765, 3.415, 24.942], [9.021, 10.418, 24.933], [6.432, 1.669, 23.841], [10.27, 10.42, 23.347], [3.767, 10.415, 24.939], [1.024, 8.607, 21.678], [4.83, 3.148, 17.343], [3.483, 6.621, 19.881], [4.975, 7.038, 21.165], [3.767, 6.915, 24.942], [6.433, 8.67, 23.841], [5.0, 10.443, 21.281], [8.402, 3.002, 20.338], [8.932, 5.36, 21.322], [2.224, 8.476, 19.781], [5.235, 6.934, 17.12], [7.705, 8.699, 17.812], [2.143, 1.644, 17.328], [7.438, 5.143, 19.442], [1.149, 7.703, 12.519], [7.857, 1.814, 17.711], [10.862, 10.36, 16.906], [9.305, 8.38, 14.108], [6.033, 1.847, 10.5], [2.849, 4.097, 17.98], [2.538, 1.733, 13.735], [2.014, 1.833, 19.704], [8.78, 3.735, 16.512], [0.541, 5.222, 13.778], [7.021, 10.486, 16.3], [8.668, 0.141, 20.007], [7.964, 5.424, 10.6], [5.82, 3.604, 13.751], [6.225, 7.204, 19.687], [3.736, 8.631, 13.284], [8.32, 6.063, 17.205]]}, "run_times": ["melt and quench of 2 cells with the learned potential PET-MAD, 64 runs (165 atoms): 2,137 to 5,387 s each on 4 vCPUs (AMD EPYC, Intel Xeon).", "r²SCAN relaxation, 121 runs (165 atoms): 129 to 1,321 s each on 16 vCPUs (AMD EPYC, Intel Xeon).", "HSE06 single point, 4 runs (165 atoms): 450 to 978 s each on 16 vCPUs (AMD EPYC, Intel Xeon)."]}